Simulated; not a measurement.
{"formula": "LiSb3O8", "space_group": "P2_1/c", "property": "orbital make-up of the electronic states", "method": {"name": "r²SCAN, with Löwdin's projections of the states", "program": "our DFT code", "known_error": "In our tests on 61 crystals, our DFT code and VASP agreed within 0.05 eV on a centre and 1 point on a share nine times in ten, but another choice of orbitals often changes a share by 10 to 60% of itself, and typically moves a centre by 0.1 eV, or by 0.3 for an early metal's d and 0.7 for a metal's p."}, "notes": ["Our DFT code projects the states on free atoms' orbitals, made orthogonal by Löwdin's method, and our own script averages over energy, so counts and shares are approximate.", "A shell's centre is the mean energy of the middle 80% of its filled states, over all its element's atoms, and its marks are the means around their 10% and 90% points. Its count includes its share of the bonds, so a formally empty shell has one too.", "What a shell has below the lowest energy that is counted, as in the 2s bands of N, O and F, is left out, so its count can be short.", "Energies are from the valence-band top, and states are counted down to −12 eV, or −17 for Sb 5s. A shell may have gaps between its marks, so its centre is a mean and needn't be a level. Weight in a distant band can pull a mark far out, and the centre too.", "The shares of the highest filled and the lowest empty state are means over any states that are degenerate with them. Those within 0.3 eV can differ, since a flatter band nearby can outweigh that state.", "The rest of the states lies in shells that aren't named, such as most elements' outer s, or in no orbital, as between the atoms. Most metals' empty p shells aren't projected on, so their neighbours' counts and shares take in part of that weight.", "These states are calculated without spin–orbit coupling, which would split Sb 5p.", "The remaining notes are on the crystal's structure and ground state.", "The gap in r²SCAN is typically 20 to 30% too narrow, by our tests."], "values": {"filled_shells": {"Sb 5s": {"electrons_per_atom": 0.7, "centre_eV": -8.51, "lower_mark_eV": -9.8, "upper_mark_eV": -5.5}, "Sb 5p": {"electrons_per_atom": 1.1, "centre_eV": -4.99, "lower_mark_eV": -7.1, "upper_mark_eV": -2.8}, "O 2p": {"electrons_per_atom": 5.1, "centre_eV": -2.67, "lower_mark_eV": -6.5, "upper_mark_eV": -0.8}}, "shares_within_0.3_eV_of_the_valence_band_top_percent": {"O 2p": 98, "the rest": 1}, "shares_within_0.3_eV_of_the_conduction_band_bottom_percent": {"Sb 5s": 39, "O 2p": 30, "Sb 5p": 1, "the rest": 29}, "shares_of_the_highest_filled_state_percent": {"O 2p": 99, "the rest": 1}, "shares_of_the_lowest_empty_state_percent": {"Sb 5s": 40, "O 2p": 28, "the rest": 32}}, "structure": {"cell": {"a": 5.624, "b": 4.721, "c": 10.3, "beta": 96.45}, "sites": [["Li", "2a", 0, 0, 0], ["Sb", "2d", 0.5, 0, 0.5], ["Sb", "4e", 0.2367, 0.0211, 0.7513], ["O", "4e", 0.0139, 0.1903, 0.1764], ["O", "4e", 0.2352, 0.6687, 0.0815], ["O", "4e", 0.2825, 0.2063, 0.9205], ["O", "4e", 0.4785, 0.7176, 0.8259]], "relaxed_in": "r²SCAN", "starting_structure": "a measured one from the Crystallography Open Database"}, "ground_state": {"method": "r²SCAN", "program": "our DFT code", "energy_above_hull_meV_per_atom": 0, "magnetic_order": "none"}, "run_times": {"this_property": ["Our DFT code, r²SCAN single point with density of states (24 atoms, 90 k-points, 720-point k-mesh for the density of states): 49 s on 16 vCPUs (AMD EPYC)."]}}